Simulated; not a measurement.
{"formula": "Sc3TiO6", "space_group": "P-1", "property": "relaxed structure and formation energy", "method": {"name": "r²SCAN+U (U = 1.4 eV on Ti)", "program": "dft", "known_error": "On oxides and halides with a U in our tests, it missed measured formation enthalpies by 0.03 eV per atom and volumes by 1% on average. Its competing phases and elements may have used any of our builds. Put on one zero, their energies agreed within 0.13 meV per atom in nine of ten, but about one magnetic run in fifty ended in another state."}, "notes": ["A learned potential took the relaxation's first steps, and DFT finished it. No distortion of lower symmetry was looked for, except any that an order of spins or orbitals brings, so the crystal may be unstable against one.", "The hull is built from a list of measured and predicted phases of these elements, in the same method. Most of those were relaxed by a learned potential and then loosely by DFT, which in a few left the potential's cell as it was.", "The energies of the metals with a U, and of O₂, F₂ and Cl₂, each have a shift that is fitted to measured formation enthalpies.", "A label such as Sc1 counts that element's sites, in the structure's order.", "The crystal's structure is within 0.1 Å of space group R-3.", "The formation energy is relative to hcp Sc (ferromagnetic in r²SCAN, unlike the real metal; the moments lower that metal by about 40 meV per Sc atom), Ti's fitted energy and O₂'s fitted energy.", "Our list of phases has no other structure of this formula, so none was compared.", "In our tests on six oxides and oxyhalides of Ti or V with one d electron, the gap in r²SCAN with a U was 0.1 to 0.7 eV too narrow in three, but about 0.8 too wide in the three whose measured gaps are only 0.1 to 0.2 eV.", "r²SCAN+U can choose the wrong magnetic order, or give one to a crystal that really has none.", "A U can give moments to a compound with one d electron that really has none, as it does the metal SrVO₃, and VO₂, whose ions really pair.", "With a U, an order of the d orbitals can distort a crystal far more than it really does."], "caution": "Some of these results are doubtful; see the notes after them.", "structure": {"cell": {"a": 6.137, "b": 6.177, "c": 6.183, "alpha": 92.14, "beta": 92.21, "gamma": 91.6}, "sites": [["Sc", "2i", 0.0604, 0.5714, 0.7546], ["Sc", "2i", 0.2471, 0.9408, 0.4324], ["Sc", "2i", 0.4313, 0.2492, 0.9384], ["Ti", "1a", 0, 0, 0], ["Ti", "1h", 0.5, 0.5, 0.5], ["O", "2i", 0.0347, 0.9004, 0.684], ["O", "2i", 0.0985, 0.3133, 0.9634], ["O", "2i", 0.1914, 0.5869, 0.4256], ["O", "2i", 0.3105, 0.9667, 0.0961], ["O", "2i", 0.4081, 0.5748, 0.8143], ["O", "2i", 0.4253, 0.1859, 0.5923]], "relaxed_in": "r²SCAN+U (U = 1.4 eV on Ti)", "before_relaxation": {"source": "a calculated one from the Alexandria database", "space_group": "R-3", "cell": {"a": 8.949, "c": 10.287}, "sites": [["Sc", "18f", 0.042, 0.2666, 0.2038], ["Ti", "3a", 0, 0, 0], ["Ti", "3b", 0, 0, 0.5], ["O", "18f", 0.0252, 0.2119, 0.4009], ["O", "18f", 0.0273, 0.1883, 0.8772]]}}, "values": {"formation_energy_eV_per_atom": -3.742, "energy_above_hull_meV_per_atom": 4, "band_gap_eV": 1.35, "gap_is_direct": false, "least_direct_gap_eV": 1.43, "density_g_per_cm3": 3.96, "volume_Å3_per_atom": 11.7, "magnetic_order": "ferromagnetic", "kind_of_order_is_decided_in_this_method": false, "net_moment_μB_per_formula_unit": 1.0, "dimensions_of_bonding": 3, "is_polar": false, "nearest_neighbours_Å": {"Ti–O": 1.99, "Sc–O": 2.04}, "neighbours": {"Sc1, Sc2 and Sc3": "6 O at 2.04 to 2.22 Å", "Ti1": "6 O (2 at 1.99, 2 at 2.03 and 2 at 2.05 Å) [TiO₆ octahedron, angles 83 to 97°]", "Ti2": "6 O (2 at 2.02, 2 at 2.08 and 2 at 2.09 Å) [TiO₆ octahedron, angles 82 to 98°]", "O1, O2, O3 and O4": "1 Ti at 1.99 to 2.05 Å and 3 Sc at 2.07 to 2.22 Å", "O5 and O6": "3 Sc at 2.04 to 2.19 Å and 1 Ti at 2.08 to 2.09 Å"}, "shortest_distances_of_other_pairs_Å": {"Sc–Ti": 3.04, "Sc–Sc": 3.24}, "lowest_mixture_of_other_formulas": [{"formula": "Sc2O3", "space_group": "Ia-3", "share_of_atoms": 0.75, "formation_energy_eV_per_atom": -3.946, "structure_is_from": "the Materials Project"}, {"formula": "Ti2O3", "space_group": "Immm", "share_of_atoms": 0.25, "formation_energy_eV_per_atom": -3.146, "structure_is_from": "OQMD"}], "energy_above_that_mixture_meV_per_atom": 4}, "notes_on_the_results": {"notes": ["Another state ties with parallel spins, which are shown by convention.", "The lowest orders that were compared lie within 1 meV per magnetic atom of each other, so in this method the crystal would order only below about 10 K, if at all, unless other pairs of spins couple more strongly.", "The crystal's relaxation began in space group R-3 with 20 atoms in the primitive cell, and didn't keep that symmetry.", "Through its 6 O, each Sc shares edges with 4 Sc and 2 Ti, and corners with 4 Sc (Sc–O–Sc 123 to 127°) and 2 Ti. Through its 6 O, each Ti shares edges with 6 Sc, and corners with 6 Sc.", "The magnetic order is undecided, since the lowest states are too close to rank with confidence.", "The gap depends on the order: in r²SCAN+U and on the same k-points, another state, with opposed spins and no net moment, has a gap that is 0.16 eV wider.", "Occupations of the d shells' natural orbitals, out of 1 for each spin, with U = 1.4 eV on Ti: Ti1, majority 0.93, 0.25, 0.22, 0.11 × 2 and minority 0.23, 0.21, 0.10 × 2, 0.08; Ti2, majority 0.97, 0.24, 0.21, 0.11, 0.10 and minority 0.22, 0.20, 0.10 × 2, 0.07.", "The electrons with a U may settle in several states, and this is the lowest that a search found in this cell. The orbitals with a U have less symmetry than the starting structure, and the atoms were free to follow.", "The band gap is indirect, from the zone-boundary point k = (0, 0, 0.5) to Γ. Both edges of the gap belong to the majority spin. The least direct gap within one spin lies at the zone-boundary point k = (0, 0, 0.5). Here k is in the reciprocal axes of the conventional cell."]}, "run_times": {"relaxation_and_ground_state": ["The learned potential PET-MAD, first guess at the structure, which DFT may not use (20 atoms): 11 s on 4 vCPUs (AMD EPYC).", "r²SCAN+U single point (20 atoms, 54 k-points, spin-polarised): 41 s on 4 vCPUs (AMD EPYC).", "r²SCAN+U search for the lowest filling of the orbitals, 3 runs (20 atoms, spin-polarised, light settings): from 20 s (12 k-points) to 11 min (3×3×3 k-mesh) on 4 vCPUs (AMD EPYC), summing to 16 min.", "r²SCAN+U single point, 8 runs (20 atoms): from 14 s (48 k-points, light settings) to 2.9 min (54 k-points, spin-polarised) on 4 vCPUs (AMD EPYC), summing to 8.3 min.", "r²SCAN+U single point, 18 runs (spin-polarised): from 10 s (20 atoms, 48 k-points, light settings) to 69 s (40 atoms, 90 k-points) on 16 vCPUs (AMD EPYC), summing to 8.1 min.", "r²SCAN+U relaxation, 6 runs (20 atoms, spin-polarised): from 36 s (48 k-points, 6 steps) to 2.1 min (48 k-points, 20 steps) on 16 vCPUs (AMD EPYC), summing to 6.4 min.", "r²SCAN+U single point with band energies, 2 runs (20 atoms, 180 k-points, spin-polarised): 32 s (bands at 30 k-points) and 40 s (bands at 175 k-points) on 16 vCPUs (AMD EPYC).", "Together these used 5.8 vCPU-hours."]}}